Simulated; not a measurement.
{"formula": "Ca2ScInO", "space_group": "P4/mmm", "property": "plasma frequency and Fermi velocity", "method": {"name": "r²SCAN", "program": "The DFT code and BoltzTraP2 26.3.1", "known_error": "In our tests on 28 metals, its plasma frequencies missed the measured ones by 13% in the median and were mostly too high, most of all in the magnets Fe and FeSn, at 1.7 and 2.6 times the measured."}, "notes": ["BoltzTraP2 interpolated the bands from 3045 irreducible k-points. The sums over the Fermi surface are at 300 K, without spin–orbit coupling. The plasma frequency is Drude's, unscreened. All electrons are taken to have one mean free path λ, which isn't calculated. Correlations that make electrons heavier are left out."], "caution": "Some of these results are doubtful; see the notes after them.", "structure": {"cell": {"a": 4.763, "c": 4.58}, "sites": [["Ca", "2e", 0, 0.5, 0.5], ["Sc", "1a", 0, 0, 0], ["In", "1c", 0.5, 0.5, 0], ["O", "1b", 0, 0, 0.5]], "relaxed_in": "r²SCAN", "starting_structure": "a calculated one from the Alexandria database"}, "values": {"plasma_frequency_eV": 0.93, "rms_fermi_velocity_1e5_m_per_s": 2.41, "resistivity_times_mean_free_path_1e-16_ohm_m2": 150, "lowest_plasma_frequency_eV": 0.81, "highest_plasma_frequency_eV": 0.99, "resistivity_times_mean_free_path_along_best_axis_1e-16_ohm_m2": 136, "resistivity_times_mean_free_path_along_worst_axis_1e-16_ohm_m2": 191}, "ground_state": {"method": "r²SCAN", "program": "dft", "energy_above_hull_meV_per_atom": 43, "magnetic_order": "none"}, "notes_on_the_results": {"notes": ["The plasma frequency is 0.99 eV in the ab plane and 0.81 along c, with a root mean square of 0.93. On their own k-mesh, these sums have 0.12 states per eV and atom at the Fermi level.", "The resistivity times λ is 136 × 10⁻¹⁶ Ω m² in the ab plane and 191 along c, with a harmonic mean of 150.", "In this method it has few carriers, whose number rests on a slight overlap of the bands, so these figures are only rough.", "The remaining notes are on the crystal's structure and ground state.", "The ground state's bands, in r²SCAN, touch or overlap only slightly, and that functional can close a real gap."]}, "run_times": {"this_property": ["r²SCAN single point with band energies, 6 runs (5 atoms, 384 k-points): from 7 s (bands at 80 k-points) to 18 s (bands at 320 k-points) on 4 vCPUs (AMD EPYC), summing to 78 s.", "r²SCAN single point with band energies, 3 runs (5 atoms, 384 k-points): from 5 s (bands at 1,200 k-points) to 20 s (bands at 3,045 k-points) on 16 vCPUs (AMD EPYC), summing to 32 s.", "BoltzTraP2, band interpolation and Boltzmann transport, 5 runs (5 atoms, 5 bands): from 2 s (80 irreducible k-points) to 86 s (3,045 irreducible k-points) on 4 vCPUs (AMD EPYC), summing to 1.8 min.", "Together these used 21 vCPU-minutes."]}}